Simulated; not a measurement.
{"formula": "Ti3Te5", "space_group": "P-1", "property": "surface energy and work function", "of": {"face": "(3 1 0)", "termination": "Ti3Te5, with Ti3Te5 at 1.94 Å beneath it as cut"}, "method": {"name": "r²SCAN+rVV10 on a slab", "program": "dft", "known_error": "In our r²SCAN tests on four faces of Fe and Ni, work functions were 0.25 to 1.0 eV too low, and Fe's mean surface energy matched measurement; other magnets' are untested."}, "notes": ["The slab was started in the crystal's magnetic order, and no other was tried at the face.", "The surface stress is rough: in our test on one face of a metal, it went from 0.8 to 1.9 N/m with the mesh and the thickness.", "The moments are sizes, for each element's outermost atoms, however deep those lie. Each is within a sphere whose radius is about 0.4 of its atom's shortest bond, so a change in that bond at the face changes the value by that alone.", "The cut breaks 11.2 Ti–Te (2.72 to 2.84 Å) bonds per nm², for the two new faces together.", "The slab is bare and stoichiometric. A learned potential (PET-OMat) chose its cut and starting positions, from which r²SCAN+rVV10 relaxed it. A reconstruction may have been missed, and no other thickness was tried.", "The values leave out spin–orbit coupling.", "The remaining notes are on the crystal's structure and ground state.", "r²SCAN+rVV10 can give a metal moments that are too large, or that the real one lacks, and can choose the wrong order."], "values": {"surface_energy_J_per_m2": 0.74, "work_function_eV": 4.9, "tensile_surface_stress_averaged_over_directions_N_per_m": -0.1, "outer_atoms_move_out_from_slab_middle_A": {"Ti": {"least": -0.59, "greatest": -0.19}, "Te": {"least": 0.09, "greatest": 0.56}}, "moment_within_spheres_of_topmost_atoms_μB": {"Ti": 0.37}, "their_moment_within_spheres_in_the_crystal_μB": {"Ti": 0.35}}, "structure": {"cell": {"a": 6.722, "b": 7.472, "c": 9.249, "alpha": 105.54, "beta": 111.1, "gamma": 90.35}, "sites": [["Ti", "1a", 0, 0, 0], ["Ti", "1e", 0.5, 0.5, 0], ["Ti", "2i", 0.0977, 0.7165, 0.1999], ["Ti", "2i", 0.313, 0.1034, 0.6017], ["Te", "2i", 0.0202, 0.9328, 0.6959], ["Te", "2i", 0.1805, 0.4496, 0.6987], ["Te", "2i", 0.2218, 0.3536, 0.1124], ["Te", "2i", 0.3885, 0.8587, 0.0923], ["Te", "2i", 0.4136, 0.7432, 0.5016]], "relaxed_in": "r²SCAN+rVV10", "starting_structure": "a guess, made by putting other elements into another crystal's structure, and relaxing or resizing it with learned potentials", "slab": {"atoms": 96, "thickness_A": 11.6, "surface_cell": {"a": 9.25, "b": 23.44, "gamma": 81.2}}}, "ground_state": {"method": "r²SCAN+rVV10", "program": "dft", "energy_above_hull_meV_per_atom": 10, "magnetic_order": "ferromagnetic"}, "run_times": {"this_property": ["The learned potential PET-OMat, first guess at the structure, which DFT may not use (16 atoms): 14 s on 4 vCPUs (AMD EPYC).", "The learned potential PET-OMat, screening and relaxations of candidate slabs, 3 runs (at most 96 atoms): from 46 s (1 face) to 8.2 min (22 faces) on 16 vCPUs (AMD EPYC), summing to 10 min.", "r²SCAN+rVV10 relaxation in a fixed cell (32 atoms, 24 k-points, spin-polarised, cell with vacuum, 4 steps): 62 min on 16 vCPUs (Intel Xeon).", "r²SCAN+rVV10 relaxation in a fixed cell, 3 runs (spin-polarised, cell with vacuum): from 3.2 h (64 atoms, 12 k-points, 5 steps) to 4.4 h (96 atoms, 8 k-points, 11 steps) on 32 vCPUs (AMD EPYC), summing to 11 h.", "r²SCAN+rVV10 single point, 4 runs (spin-polarised): from 9.4 min (16 atoms, 594 k-points) to 33 min (32 atoms, 54 k-points, cell with vacuum) on 16 vCPUs (Intel Xeon), summing to 95 min.", "r²SCAN+rVV10 single point, 4 runs (spin-polarised): from 14 min (32 atoms, 330 k-points) to 1.9 h (64 atoms, 30 k-points, cell with vacuum) on 32 vCPUs, summing to 3.7 h.", "r²SCAN+rVV10 relaxation in a fixed cell, with its SCF unconverged, 3 runs (spin-polarised, cell with vacuum): from 22 min (64 atoms, 12 k-points) to 4.7 h (96 atoms, 8 k-points) on 32 vCPUs, summing to 6.4 h.", "r²SCAN+rVV10 relaxation in a fixed cell, out of memory (96 atoms, 8 k-points, spin-polarised, cell with vacuum): 7 s on 32 vCPUs (Intel Xeon).", "Together these used 729 vCPU-hours.", "These runs were for 5 cuts of its faces together."]}}